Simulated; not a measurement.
{"formula": "In2TeS4", "space_group": "I4/m", "property": "vacancy", "of": {"defect": "In vacancy", "charge": 0}, "method": {"name": "r²SCAN+rVV10 supercell, relaxed in a fixed cell", "program": "dft", "known_error": "In 25 pure metals the vacancy's energy was 0.3 eV from the measured one on average and up to 1.1 eV off, and five vacancies other than O's in compounds with a gap were 0.2 to 1.1 eV too low; no alloy or metallic compound was checked, and of magnetic compounds only two oxides, whose O vacancies were 0.3 and 0.9 eV too high."}, "notes": ["It is in a supercell of 63 atoms that repeats every 11.4 Å.", "In the compound the chemical potential of In is at most its element's, and wherever it is lower, the vacancy costs less by as much.", "Only the neutral defect was calculated, though in a crystal with a gap a charged one may cost less.", "The values leave out spin–orbit coupling.", "The remaining notes are on the crystal's structure and ground state.", "The gap in r²SCAN+rVV10 is typically 20 to 30% too narrow, by our tests."], "structure": {"cell": {"a": 7.276, "c": 6.757}, "sites": [["In", "4d", 0, 0.5, 0.25], ["Te", "2a", 0, 0, 0], ["S", "8h", 0.1811, 0.3242, 0]], "relaxed_in": "r²SCAN+rVV10", "starting_structure": "a calculated one from the Alexandria database"}, "values": {"formation_energy_with_its_atom_put_in_its_element_eV": 3.91, "the_same_with_no_atom_moved_eV": 5.18, "element_as": "fcc In (space group Fm-3m)", "change_of_net_moment_muB": 1.0}, "ground_state": {"method": "r²SCAN+rVV10", "program": "dft", "energy_above_hull_meV_per_atom": 48, "magnetic_order": "none"}, "notes_on_the_results": {"notes": ["Relaxing moves the nearest atoms: 4 S by between 0.01 Å inwards and 0.44 Å outwards. The distances that shorten by 0.4 Å or more, to under 3.6 Å, are 1 In–S from 3.72 to 3.24 Å, 1 S–Te from 4.29 to 3.53 Å and 1 S–S from 3.82 to 3.42 Å. One further Te atom moves by 0.7 Å.", "The crystal's gap in r²SCAN+rVV10 is 1.85 eV, and the vacancy leaves 3.0 empty states in it, about 0.6 eV above the valence band. Its filled levels lie up to about 0.2 eV above the valence band.", "A learned potential (PET-OMat) gave DFT its first guess. It also pushed the atoms around this vacancy to look for other minima, and the lowest that it reached in that way led DFT to a higher form. From the undistorted crystal, DFT reached the same energy. Three further starting structures for DFT had a new bond between two of the vacancy's anions, or one anion moved into the empty site. Those gave no clearly lower form. Also relaxed: the same site from a pushed guess, 0.26 eV higher (its largest move is S's 1.19 Å and its shortest new contact is S–S at 2.05 Å); the same site from a starting structure with bonded anions, 0.61 eV higher (its largest move is S's 1.29 Å and its shortest new contact is S–S at 2.10 Å). A hybrid might put the form with bonded anions lowest, since a functional without exact exchange favours holes that are spread out. HSE with 34.5% exact exchange and spin–orbit coupling puts the Te–Te pair of CdTe's Cd vacancy 0.52 eV under the tetrahedral form (Kavanagh et al., arXiv:2103.00984)."]}, "run_times": {"this_property": ["The learned potential PET-OMat, relaxations of a supercell with a vacancy (62 atoms, 1 defect position): 61 s on 16 vCPUs (AMD EPYC).", "r²SCAN+rVV10 relaxation in a fixed cell, 7 runs (4 k-points): from 98 s (63 atoms, 7 steps) to 16 min (62 atoms, 19 steps) on 4 vCPUs, summing to 39 min.", "r²SCAN+rVV10 relaxation in a fixed cell, 3 runs (62 atoms, 4 k-points, spin-polarised): from 75 s (9 steps) to 1.9 min (16 steps) on 16 vCPUs (AMD EPYC), summing to 5.1 min.", "r²SCAN+rVV10 relaxation in a fixed cell, 3 runs (62 atoms, 4 k-points, spin-polarised): from 6 s (9 steps) to 8 s (14 steps) on one H100 GPU, summing to 21 s.", "r²SCAN+rVV10 single point, 14 runs: from 8 s (7 atoms, 108 k-points) to 4.9 min (62 atoms, 4 k-points, spin-polarised) on 4 vCPUs, summing to 22 min.", "r²SCAN+rVV10 single point (62 atoms, 4 k-points, spin-polarised): 22 s on 16 vCPUs (AMD EPYC).", "r²SCAN+rVV10 single point (62 atoms, 12 k-points, spin-polarised): 5 s on one H100 GPU.", "Together these used 5.8 vCPU-hours and 27 s of an H100.", "Its runs, timed or not, include those on the perfect crystal, but not any shared ones behind its element's energy."]}}